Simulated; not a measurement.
{"formula": "YScN2", "space_group": "R-3m", "property": "band gap", "method": {"name": "HSE06, without phonons or spin–orbit coupling, but for the values that name the coupling", "program": "dft"}, "notes": ["Coordinates of k are in the reciprocal axes of the conventional cell."], "structure": {"cell": {"a": 3.326, "c": 16.288}, "sites": [["Y", "3a", 0, 0, 0], ["Sc", "3b", 0, 0, 0.5], ["N", "6c", 0, 0, 0.2452]], "relaxed_in": "r²SCAN", "starting_structure": "a calculated one from the Materials Project"}, "values": {"band_gap_eV": 0.95, "gap_type": "indirect", "valence_top_at": "Γ", "conduction_bottom_at": "zone-boundary point k = (0, 0.5, 1)", "least_direct_gap_eV": 1.71, "least_direct_gap_at": "zone-boundary point k = (0, 0.5, 1)", "band_gap_with_spin_orbit_eV": 0.94}, "ground_state": {"method": "r²SCAN", "program": "dft", "energy_above_hull_meV_per_atom": 59, "band_gap_eV": 0.41, "magnetic_order": "none"}, "notes_on_the_results": {"notes": ["The gap with spin–orbit coupling is HSE06's, less the 0.01 eV that the coupling takes from the gap in r²SCAN on this structure."], "on_the_method": {"known_error": "In our tests on 27 semiconductors to which it gave under 1 eV, HSE06 missed the measured gap by 0.2 eV on average."}}, "run_times": {"this_property": ["HSE06 single point (4 atoms, 256 k-points): 5 s on 16 vCPUs (AMD EPYC).", "r²SCAN+SOC single point with band energies (4 atoms, 256 k-points, with a search for the band edges over many further k-points): 6 s on 4 vCPUs (AMD EPYC).", "Together these used 1.7 vCPU-minutes.", "Of these, the runs added for a study of the band edges with spin–orbit coupling (methods run: r²SCAN+SOC) used 24 vCPU-seconds.", "A calculation may also rest on runs that weren't added for it."]}}